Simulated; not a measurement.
{"formula": "Ba2Rh3Ge", "space_group": "R-3m", "property": "electric field gradients and quadrupole couplings", "method": {"name": "r²SCAN", "program": "dft", "known_error": "In our tests on 74 crystals, 83 quadrupole couplings of various elements lay typically 10% from the measured ones, and within 25% four times in five, though small ones can be far off."}, "notes": ["The gradients are for atoms at rest. Vzz is the tensor's principal value of largest size. A coupling is the size of eQVzz/h, for the isotope's tabulated quadrupole moment Q (Stone, IAEA, INDC(NDS)-0833, 2021)."], "caution": "Some of these results are doubtful; see the notes after them.", "structure": {"cell": {"a": 5.86, "c": 12.364}, "sites": [["Ba", "6c", 0, 0, 0.3686], ["Rh", "9d", 0.5, 0, 0.5], ["Ge", "3a", 0, 0, 0]], "relaxed_in": "r²SCAN", "starting_structure": "a calculated one from the Alexandria database"}, "values": {"sites": {"Ba": {"Vzz_1e21_V_per_m2": 6.41, "asymmetry": 0.0, "Vzz_axis": "along c (towards a neighbouring Ba)", "isotope": "137Ba", "quadrupole_coupling_size_MHz": 36.6, "highest_NQR_line_MHz": 18.3}, "Rh": {"Vzz_1e21_V_per_m2": -6.29, "asymmetry": 0.84}, "Ge": {"Vzz_1e21_V_per_m2": -5.79, "asymmetry": 0.0, "isotope": "73Ge", "quadrupole_coupling_size_MHz": 27.5, "highest_NQR_line_MHz": 4.58}}}, "ground_state": {"method": "r²SCAN", "program": "dft", "energy_above_hull_meV_per_atom": 63, "magnetic_order": "none"}, "notes_on_the_results": {"notes": ["At Rh and Ge, a coarser mesh of k-points may change the gradient by up to a quarter, or by 0.04 × 10²¹ V/m² where it is small.", "Where the asymmetry is near 1, Vzz's sign and axis say little."]}, "run_times": {"this_property": ["r²SCAN single point with electric field gradients (6 atoms, 3,872 k-points): 24 s on 16 vCPUs (Intel Xeon).", "r²SCAN single point with electric field gradients (6 atoms, 12×12×12 k-mesh): 57 s on 4 vCPUs (Intel Xeon).", "Together these used 10 vCPU-minutes."]}}